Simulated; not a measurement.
{"formula": "CuFeCr4S8", "space_group": "F-43m", "property": "magnetic ground state among collinear orders", "method": {"name": "r²SCAN", "program": "dft", "known_error": "On insulators without a U in our tests, it told rightly whether a magnet has a net moment or is an antiferromagnet in 124 of 135, missed measured ordered moments by 0.4 μB on average, and gave an order to 9 of 22 that really have none."}, "notes": ["The moments are spins alone, and a site's is that within a sphere whose radius is about 0.4 of its atom's shortest bond.", "A label such as S1 counts that element's sites, in the structure's order.", "r²SCAN's large moments can open a gap in a chalcogenide or pnictide of Fe, Co or Ni that is really a metal, as FeSe is, though a real gap may also be over twice as wide."], "caution": "Some of these results are doubtful; see the notes after them.", "values": {"magnetic_order": "ferrimagnetic", "kind_of_order_is_decided_in_this_method": true, "net_moment_μB_per_formula_unit": 7.0, "magnetisation_T": 0.34, "site_moments_μB": {"Cu": -0.11, "Fe": -3.47, "Cr": 2.7, "S1": -0.14, "S2": -0.11}, "list_of_orders": [{"order": "the ground state's order (spins opposed in none of the Cr–Cr pairs at 3.44 Å, none at 3.60 Å and all of the Cr–Fe pairs at 4.14 Å)", "energy_meV_per_magnetic_atom": -118}, {"order": "spins opposed in none of the Cr–Cr pairs at 3.44 Å, 2/3 at 3.60 Å and 2/3 of the Cr–Fe pairs at 4.14 Å", "energy_meV_per_magnetic_atom": -87}, {"order": "spins opposed in half of the Cr–Cr pairs at 3.44 Å, half at 3.60 Å and 3/4 of the Cr–Fe pairs at 4.14 Å", "energy_meV_per_magnetic_atom": -77}, {"order": "parallel spins", "energy_meV_per_magnetic_atom": 0}]}, "measured": ["The measured ordered moment of its Cr atoms is 2.76 ± 0.22 μB, by neutron diffraction (Sadykov et al., Crystallography Reports, 2001). The order that was measured isn't listed here, so this moment says nothing for or against the calculated order.", "An ordered moment that is measured by neutrons includes the orbital part, and in an antiferromagnet is lowered by zero-point fluctuations of the spins, while a calculated one is the spin within a sphere.", "Measured: ordered moment 3.06 μB (powder, for Fe, neutron diffraction).", "Measured: ordered moment 2.7 μB (for Cr, neutron powder diffraction).", "Measured on Fe0.5Cu0.5Cr2S4 (alloy, cation-ordered spinel, F-43m): saturation moment per atom 0.247 μB (298 K, room temperature, not low-temperature saturation, vibrating sample magnetometer).", "Measured on Fe0.5Cu0.5Cr2S4 (alloy, F-43m): saturation moment per atom 0.4571 μB (4 K, SQUID magnetometry)."], "structure": {"cell": {"a": 9.907}, "sites": [["Cu", "4a", 0, 0, 0], ["Fe", "4c", 0.25, 0.25, 0.25], ["Cr", "16e", 0.6272, 0.6272, 0.6272], ["S", "16e", 0.3826, 0.3826, 0.3826], ["S", "16e", 0.8669, 0.8669, 0.8669]], "relaxed_in": "r²SCAN", "starting_structure": "a measured one from the Crystallography Open Database"}, "ground_state": {"method": "r²SCAN", "program": "dft", "energy_above_hull_meV_per_atom": 0}, "notes_on_the_results": {"notes": ["By their coarse meshes of k-points, the list's energies can be several meV off.", "Spins are parallel out to 3.56 Å, and opposed in all of the Cr–Fe pairs at 4.11 Å.", "This is the lowest state found from 11 collinear starts. The list's distances and energies, per Fe or Cr atom, are from rougher runs with fewer k-points, on the structure relaxed from parallel spins. With the two compared states relaxed and with the full k-points, this state lies 122 meV per Fe or Cr atom below parallel spins. The list leaves out further states, from −63 up."]}}